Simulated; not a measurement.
{"material": "LuSi", "space_group": "Cmcm (63)", "method": "Plane-wave PAW DFT in our DFT code, on a perfect, fully ordered crystal, which may really be disordered, or stable only at another pressure or temperature. The main method, r²SCAN, relaxed it at 0 K within its space group, and searched its primitive cell for a lower electronic or magnetic state. Its Fermi surface is in r²SCAN, PBEsol, LAK (the meta-GGA of Lebeda, Aschebrock and Kümmel), HSE06 and r²SCAN with spin–orbit coupling, all from that structure and any moments, with no further search. Spin–orbit coupling is left out unless it's named. The interpolated bands were cut into sheets at a row of energies, for a thermal mean at 295 K, and Chambers's formula was summed over the electrons' semiclassical orbits on them, without magnetic breakdown. Except in any section on phonons, the scattering isn't calculated. Every state is assumed to have either the same mean free path λ or the same relaxation time, whose size then cancels from the weak-field Hall coefficient.", "definitions": "The Hall tensor R is that of E = (R B) × J, and is negative for electrons. Its mean is a third of its trace. The Hall density is 1/|eR|, from that mean, and counts the carriers only for a single round pocket. ρλ is the resistivity times an equal path, and its mean is that of the mean conductivity. The Hall mobility is the size of the mean R over the mean resistivity, so in an anisotropic metal it mixes directions. It's left out where the anisotropy is extreme, or puts it above the mobility for every choice of axes. The ballistic conductance is per area of the named plane. x lies along a, y in the plane of a and b, and z at right angles to both.", "tests": "Our tests, as shares of a Hall tensor's largest component (or of 0.5e-10 m³/C, if that is more), for assumed scattering: in the main method, finer meshes and sheets moved about 4,000 metals' tensors at 0 K by a median 0.3%, about one in 100 by over 10%, and the worst by 56%. Our own sum over the triangles stands in for the orbits where the usual sheets failed, where ρλ differs over tenfold between directions, or where the tensors at 0 and 295 K lie very far apart. In PBEsol, VASP with BoltzTraP2 repeated 131 cells of up to 8 atoms within a median 2.5% for equal paths and 5% for equal times, though a tenth were over about 20% off, and the worst 73%. The finer settings moved the mean transverse magnetoresistance at 100 T nm by a median 0.3% of itself and up to 20%, where it's over 0.001%. HSE06's k-mesh is twice as coarse as the others', and neither it nor the phonons' meshes were tested.", "lab_check": "Our Hall coefficients missed their lab check, which was fixed beforehand for equal paths. In 15 nonmagnetic compounds at room temperature, two of them silicides and none an aluminide, the main method's differed from the measured ones by a median 59%, with one sign wrong, and 5 of 14 elements' signs were wrong too. For equal times the compounds' differed by 57%, with no sign wrong. With the phonons' own scattering they differed by 39%, with no sign wrong, in the 14 that gave a value. Most of the measurements are of films or were read off figures, and three doubtful ones were left out. Other studies of three of our worst misses, which we looked for only afterwards, differ from those used by up to tenfold and lie nearer to ours, so these figures may overstate our errors up to twofold.", "series": ["Crystals in Cmcm with 2 Si and 2 X in the primitive cell: Hall coefficients"], "doubts": ["Some of these results are doubtful; see the notes after them."], "with_the_phonons'_scattering": {"method": "The linearised Boltzmann equation was solved at 295 K, at each functional's own 0 K lattice and without spin–orbit coupling, with harmonic phonons and their couplings from density-functional perturbation theory. It leaves out thermal expansion, anharmonicity, defects and all other scattering. The mean free path is ρλ over the resistivity, averaged over three axes.", "by_method": {"r²SCAN": {"Hall_coefficient_1e-10_m3_C": {"field along a": 0.738, "field along b": 2.69, "field along c": 7.37, "mean": 3.6}, "resistivity_uohm_cm": {"along a": 51.0, "along b": 30.6, "along c": 9.27, "mean": 18.7}, "mean_free_path_nm": 9.11, "Hall_mobility_cm2_V_s": 19.0, "cell_lengths_A": [4.135, 10.232, 3.748]}, "PBEsol": {"Hall_coefficient_1e-10_m3_C": {"field along a": 0.73, "field along b": 2.06, "field along c": 6.45, "mean": 3.08}, "resistivity_uohm_cm": {"along a": 48.7, "along b": 29.6, "along c": 9.14, "mean": 18.3}, "mean_free_path_nm": 9.0, "Hall_mobility_cm2_V_s": 17.0, "cell_lengths_A": [4.096, 10.157, 3.721]}, "RPBE": {"Hall_coefficient_1e-10_m3_C": {"field along a": 0.614, "field along b": 2.21, "field along c": 7.0, "mean": 3.27}, "resistivity_uohm_cm": {"along a": 54.4, "along b": 33.1, "along c": 9.93, "mean": 20.1}, "mean_free_path_nm": 8.47, "Hall_mobility_cm2_V_s": 16.0, "cell_lengths_A": [4.189, 10.364, 3.787]}}, "the_resistivity's_lab_check": "This method missed its lab check. At room temperature the main method differed from the measured phonon-limited resistivities of 10 compounds by a factor of 1.6 on average (7 too low). Studies of one compound can differ by 70%. It differed from 16 less certain values, most of which include defects' resistance, by a factor of 1.9 on average (15 too low)."}, "Hall_coefficient_at_295_K_for_assumed_scattering_1e-10_m3_C": {"r²SCAN": {"equal_mean_free_paths": {"field along a": 0.196, "field along b": 0.426, "field along c": 1.17, "mean": 0.598}, "equal_relaxation_times": {"field along a": 0.592, "field along b": 3.53, "field along c": 6.41, "mean": 3.51}}, "PBEsol": {"equal_mean_free_paths": {"field along a": 0.228, "field along b": 0.212, "field along c": 0.271, "mean": 0.237}, "equal_relaxation_times": {"field along a": 0.614, "field along b": 2.79, "field along c": 5.46, "mean": 2.96}}, "LAK": {"equal_mean_free_paths": {"field along a": 0.243, "field along b": 0.562, "field along c": 1.01, "mean": 0.605}, "equal_relaxation_times": {"field along a": 0.609, "field along b": 3.81, "field along c": 6.28, "mean": 3.56}}, "HSE06": {"equal_mean_free_paths": {"field along a": 0.197, "field along b": 0.471, "field along c": 0.782, "mean": 0.483}, "equal_relaxation_times": {"field along a": 0.595, "field along b": 3.74, "field along c": 6.13, "mean": 3.49}}, "r²SCAN with spin–orbit coupling": {"equal_mean_free_paths": {"field along a": 0.21, "field along b": 0.431, "field along c": 1.48, "mean": 0.706}, "equal_relaxation_times": {"field along a": 0.585, "field along b": 3.63, "field along c": 6.81, "mean": 3.68}}}, "its_mean_for_equal_paths": {"sign": "All 5 methods with a value have it positive, though they share that assumption.", "range_across_methods_1e-10_m3_C": 0.469, "as_percent_of_their_mean_size": 89.0}, "from_that_mean": {"r²SCAN": {"sign": "as of holes", "Hall_density_1e22_per_cm3": 10.4, "Hall_density_per_atom": 2.07, "Hall_mobility_for_each_nm_of_path_cm2_V_s": 0.374}, "PBEsol": {"sign": "as of holes", "Hall_density_1e22_per_cm3": 26.3, "Hall_density_per_atom": 5.22, "Hall_mobility_for_each_nm_of_path_cm2_V_s": 0.151}, "LAK": {"sign": "as of holes", "Hall_density_1e22_per_cm3": 10.3, "Hall_density_per_atom": 2.05, "Hall_mobility_for_each_nm_of_path_cm2_V_s": 0.378}, "HSE06": {"sign": "as of holes", "Hall_density_1e22_per_cm3": 12.9, "Hall_density_per_atom": 2.56, "Hall_mobility_for_each_nm_of_path_cm2_V_s": 0.301}, "r²SCAN with spin–orbit coupling": {"sign": "as of holes", "Hall_density_1e22_per_cm3": 8.85, "Hall_density_per_atom": 1.75, "Hall_mobility_for_each_nm_of_path_cm2_V_s": 0.442}}, "by_band_in_r²SCAN_for_equal_paths": {"about": "The bands near the Fermi level, upwards in energy, but for those with next to no part. Two that a screw axis sticks together on a face of the zone count as one.", "bands": [{"percent_of_the_conductivity": 100.0, "part_of_the_mean_Hall_coefficient_1e-10_m3_C": 0.595}]}, "magnetoresistance": {"about": "The rise of the resistivity in a field, in % and to no finer than 0.001, for equal paths. It depends only on the field times the path. A mean is over fields and currents along x, y and z. These values have no lab check.", "transverse_mean": {"r²SCAN": {"100 T nm": 0.6, "1000 T nm": 30.0}, "PBEsol": {"100 T nm": 0.61, "1000 T nm": 30.0}, "LAK": {"100 T nm": 0.61, "1000 T nm": 29.0}, "HSE06": {"100 T nm": 0.61, "1000 T nm": 29.0}, "r²SCAN with spin–orbit coupling": {"100 T nm": 0.71, "1000 T nm": 29.0}}, "longitudinal_mean": {"r²SCAN": {"100 T nm": 0.31, "1000 T nm": 15.0}, "PBEsol": {"100 T nm": 0.32, "1000 T nm": 15.0}, "LAK": {"100 T nm": 0.32, "1000 T nm": 15.0}, "HSE06": {"100 T nm": 0.32, "1000 T nm": 15.0}, "r²SCAN with spin–orbit coupling": {"100 T nm": 0.32, "1000 T nm": 15.0}}, "in_r²SCAN_at_100_T_nm": {"field along x": {"current along x": 0.58, "current along y": 0.85, "current along z": 0.1}, "field along y": {"current along x": 1.3, "current along y": 0.31, "current along z": 0.17}, "field along z": {"current along x": 0.65, "current along y": 0.49, "current along z": 0.043}}}, "Fermi_surface": {"r²SCAN": {"rho_lambda_1e-16_ohm_m2": {"along a": 46.5, "along b": 31.3, "along c": 7.45, "mean": 16.0}, "mean_speed_1e5_m_s": 5.91, "ballistic_conductance_1e15_S_m2": {"(001)": 0.766, "(100)": 0.227, "(010)": 0.303, "(110)": 0.244, "(101)": 0.591, "(011)": 0.724, "(111)": 0.573}}, "PBEsol": {"rho_lambda_1e-16_ohm_m2": {"along a": 43.6, "along b": 29.8, "along c": 7.41, "mean": 15.7}, "mean_speed_1e5_m_s": 5.45, "ballistic_conductance_1e15_S_m2": {"(001)": 0.774, "(100)": 0.238, "(010)": 0.312, "(110)": 0.253, "(101)": 0.598, "(011)": 0.731, "(111)": 0.58}}, "LAK": {"rho_lambda_1e-16_ohm_m2": {"along a": 45.6, "along b": 31.4, "along c": 7.48, "mean": 16.0}, "mean_speed_1e5_m_s": 6.17, "ballistic_conductance_1e15_S_m2": {"(001)": 0.764, "(100)": 0.231, "(010)": 0.304, "(110)": 0.247, "(101)": 0.59, "(011)": 0.722, "(111)": 0.572}}, "HSE06": {"rho_lambda_1e-16_ohm_m2": {"along a": 46.2, "along b": 31.7, "along c": 7.47, "mean": 16.0}, "mean_speed_1e5_m_s": 6.73, "ballistic_conductance_1e15_S_m2": {"(001)": 0.765, "(100)": 0.228, "(010)": 0.301, "(110)": 0.244, "(101)": 0.589, "(011)": 0.722, "(111)": 0.571}}, "r²SCAN with spin–orbit coupling": {"rho_lambda_1e-16_ohm_m2": {"along a": 45.7, "along b": 31.3, "along c": 7.46, "mean": 16.0}, "mean_speed_1e5_m_s": 5.87, "ballistic_conductance_1e15_S_m2": {"(001)": 0.765, "(100)": 0.23, "(010)": 0.303, "(110)": 0.246, "(101)": 0.591, "(011)": 0.723, "(111)": 0.573}}}, "at_0_K": {"Hall_coefficient_1e-10_m3_C": {"r²SCAN": {"equal_mean_free_paths": {"field along a": 0.161, "field along b": 0.42, "field along c": 1.21, "mean": 0.597}, "equal_relaxation_times": {"field along a": 0.582, "field along b": 3.5, "field along c": 6.37, "mean": 3.48}}}, "largest_change_of_a_component_with_finer_meshes_and_sheets_in_r²SCAN": {"equal_mean_free_paths": {"1e-10_m3_C": 0.008, "percent_of_the_largest_component": 0.6}, "equal_relaxation_times": {"1e-10_m3_C": 0.014, "percent_of_the_largest_component": 0.2}}}, "copper_calculated_likewise": {"Hall_coefficient_at_295_K_1e-10_m3_C": {"with_the_phonons'_scattering": {"r²SCAN": -0.399, "PBEsol": -0.389, "RPBE": -0.477}, "equal_mean_free_paths": {"r²SCAN": -0.357, "PBEsol": -0.358, "LAK": -0.35, "HSE06": -0.375}, "equal_relaxation_times": {"r²SCAN": -0.452, "PBEsol": -0.453, "LAK": -0.444, "HSE06": -0.472}}, "transverse_magnetoresistance_at_100_T_nm_percent": {"r²SCAN": 0.027, "PBEsol": 0.027, "LAK": 0.027, "HSE06": 0.028}}, "structure_in_r²SCAN": {"conventional_cell": {"lengths_A": [4.1351, 10.2317, 3.7484], "angles_deg": [90.0, 90.0, 90.0]}, "primitive_vectors_A": [[2.0676, -5.1158, 0.0], [2.0676, 5.1158, 0.0], [0.0, 0.0, 3.7484]], "fractional_sites": [["Lu", 0.8596, 0.1404, 0.75], ["Lu", 0.1404, 0.8596, 0.25], ["Si", 0.5787, 0.4213, 0.75], ["Si", 0.4213, 0.5787, 0.25]]}, "notes_on_the_results": {"doubts": ["In HSE06 the program warned of a possible lower state, with a gap or unpaired spins, though true metals can get that warning too. None was searched for.", "In r²SCAN its ρλ differs 6.2-fold between directions, so a polycrystal's Hall coefficient can lie far from this mean."]}, "run_times": ["r²SCAN relaxation of the crystal, with a search for lower electronic states, in our DFT code (4 atoms): 104 s on 16 vCPUs (AMD EPYC).", "r²SCAN Fermi sheets at 295 K, with their orbits in a magnetic field, in our DFT code (4 atoms): 59 s on 16 vCPUs (AMD EPYC).", "r²SCAN Fermi sheets at 0 K, with their orbits in a magnetic field, in our DFT code, 2 runs (4 atoms): 12 to 38 s each on 16 vCPUs (AMD EPYC).", "PBEsol Fermi sheets at 295 K, with their orbits in a magnetic field, in our DFT code (4 atoms): 47 s on 16 vCPUs (Intel Xeon).", "LAK Fermi sheets at 295 K, with their orbits in a magnetic field, in our DFT code (4 atoms): 81 s on 16 vCPUs (Intel Xeon).", "HSE06 Fermi sheets at 295 K, with their orbits in a magnetic field, in our DFT code (4 atoms): 50 s on 16 vCPUs (AMD EPYC).", "r²SCAN with spin–orbit coupling Fermi sheets at 295 K, with their orbits in a magnetic field, in our DFT code (4 atoms): 219 s on 16 vCPUs (Intel Xeon).", "r²SCAN phonons and their Hall coefficient, in our DFT code (4 atoms): 1,293 s on 32 vCPUs (Intel Xeon).", "PBEsol relaxation of the crystal, with a search for lower electronic states, in our DFT code (4 atoms): 61 s on 32 vCPUs (AMD EPYC).", "PBEsol phonons and their Hall coefficient, in our DFT code (4 atoms): 1,024 s on 32 vCPUs (Intel Xeon).", "RPBE relaxation of the crystal, with a search for lower electronic states, in our DFT code (4 atoms): 69 s on 32 vCPUs (AMD EPYC).", "RPBE phonons and their Hall coefficient, in our DFT code (4 atoms): 1,037 s on 32 vCPUs (Intel Xeon)."]}